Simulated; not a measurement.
{"material": "amorphous SiO₂/largely crystalline HfO₂ with an oxide layer of 75% Po and 25% Lu", "family": "dipole layers between amorphous silica and largely crystalline hafnia", "design": {"dopant": "Lu", "codopant": "Po", "share": 75}, "added_cations_1e14_per_cm2": {"Lu": 1.81, "Po": 5.44}, "method": "Learned potentials made this structure. NEP89 quenched the two films, and PET-MAD relaxed them, and then, with every mass set to 25 u, melted the middle of the stack at 5000 K, held it at 3200 K for 4.5 ps, cooled it to 1400 K in 9 ps and then to 100 K, and relaxed it. r²SCAN at 500 eV (PAW, Γ point, dipole correction) then relaxed it for up to 12 steps, towards 0.12 eV/Å. Atoms tagged 0 stayed where the potentials put them, and those tagged 2 moved as one body. The undoped stacks' and crystalline oxides' values were calculated beforehand in the DFT code, with the same PAW files. A threshold shift is the vacuum step of a blank, which is the same stack with a layer of HfO₂, less this stack's.", "check_against_measurements": "This method missed its check: for six elements, differences between mean shifts were 0.32 V off, where 0.25 was allowed and predicting no change gives 0.44. That supports a large change's direction, and not its size. The other quantities are unchecked. No measured shift was compared for Lu. No measured shift was compared for Po.", "limits": "There is no silicon channel, gate metal or fixed charge, and the layer was put at the interface by hand. The potentials have no explicit long-range electrostatics. PET-MAD's energies favour large dipoles more than r²SCAN's do, so it probably exaggerates differences between layers. The slab's free faces can set its gap. The melt's height is fixed by an assumed volume for each oxide, which the added thickness mostly repeats.", "note": "This is one small glass. Its step scatters from glass to glass by 0.6 to 1.2 V, depending on the layer, so only the mean of many is a prediction. A state's shares are as the DFT code divides it among the atoms, and another division would give other shares.", "zero_of_the_shifts": "The blank only adds HfO₂ to HfO₂, which should shift nothing, yet its vacuum step lies 0.26 ± 0.05 V from that of the stack with no layer, for an unknown cause. So the zero of these shifts is unsure by about that much, and those from the blank were mostly more negative than the measured ones.", "threshold_shift_of_all_cells_V": {"mean": -0.796, "standard_error": 0.071, "cells": 125, "mean_from_the_stack_with_no_layer": -0.527}, "r2SCAN": {"vacuum_step_hafnia_less_silica_eV": -0.945, "slab_gap_eV": 2.813, "highest_filled_state_shares": {"O": 0.82, "Si": 0.0, "Hf": 0.03, "Po": 0.14, "Lu": 0.01}, "lowest_empty_state_shares": {"O": 0.48, "Si": 0.01, "Hf": 0.02, "Po": 0.48, "Lu": 0.02}, "threshold_shift_V": 0.397, "largest_force_left_eV_per_angstrom": 1.487, "dopants": {"Lu": {"effective_coordination_number": 5.92, "oxygen_bond_angstrom": 2.249, "share_of_its_oxygens_on_Si": 0.17, "share_of_its_oxygens_on_Hf": 0.67}, "Po": {"effective_coordination_number": 4.49, "oxygen_bond_angstrom": 2.156, "share_of_its_oxygens_on_Si": 0.22, "share_of_its_oxygens_on_Hf": 0.57}}, "Si_O_Si_bridges": 43, "oxygens_on_one_Si": 10, "O_O_bonds": 0}, "structure_from_the_learned_potentials": {"cell_angstrom": [10.5, 10.5, 29.0], "elements": "O O Si Si O O O O O Si O O O Si Si Si O O Si O Si O O Si O Si O Si O O O O O O O Si Si O Si O Si Si Si O O O Si Si O Si O O O O Si O O Si O O O O O O Si O O O O O Si O Hf O O O O Hf Hf Hf O O O O O Hf O Hf O Hf O O O O Hf Hf O O Hf O O O Hf Hf Hf O O O O Hf O O Hf O O Hf Hf O O O O O O O O Hf O Hf O O O O Hf O O O Hf Hf O Hf O O Hf O Po Po Po O Lu Po O O Po O O O O O Po O O O O O Lu O O", "tags": "01011100010100111110101100111011011000000010000101000001101110110101001122121222111121212111222212121112122211222112112212211112111212212221121211111111111111111111111", "positions_angstrom": [[4.548, 9.423, 6.052], [9.854, 3.488, 9.149], [1.286, 8.733, 8.661], [0.642, 2.579, 9.496], [4.323, 8.608, 12.413], [2.395, 8.678, 14.342], [8.358, 1.677, 8.223], [8.595, 7.397, 7.516], [8.01, 4.345, 7.328], [4.341, 5.555, 9.889], [7.079, 8.586, 5.563], [3.28, 1.402, 10.499], [4.397, 6.359, 8.439], [4.321, 5.8, 6.943], [5.914, 8.384, 12.739], [2.722, 8.845, 12.779], [8.928, 8.722, 9.771], [10.079, 8.437, 17.652], [9.259, 5.988, 11.401], [0.946, 1.65, 8.205], [9.358, 7.39, 8.926], [2.76, 8.645, 7.974], [6.176, 1.247, 9.62], [2.441, 3.676, 19.142], [8.089, 6.135, 5.336], [7.242, 4.876, 5.983], [7.641, 1.759, 12.234], [3.423, 2.714, 9.501], [2.286, 10.354, 12.289], [6.336, 0.711, 5.081], [1.818, 7.782, 11.943], [2.91, 5.914, 10.546], [6.229, 2.314, 7.12], [8.008, 5.096, 11.984], [6.276, 6.84, 13.093], [0.662, 1.818, 6.594], [0.393, 9.435, 5.987], [3.767, 2.085, 8.054], [6.037, 2.273, 5.522], [2.039, 2.406, 6.018], [8.977, 3.139, 7.792], [6.831, 1.205, 8.121], [1.922, 0.478, 10.846], [0.237, 0.528, 5.688], [6.647, 10.227, 7.5], [4.456, 2.57, 5.382], [3.451, 2.866, 6.637], [8.535, 8.812, 11.35], [1.895, 8.942, 5.545], [1.892, 6.16, 11.795], [9.952, 2.892, 6.509], [6.951, 3.549, 5.011], [3.434, 4.455, 6.919], [9.718, 8.455, 5.393], [8.378, 7.651, 5.928], [4.467, 3.903, 9.835], [1.984, 3.479, 9.612], [3.227, 8.516, 6.4], [6.842, 8.853, 11.395], [0.334, 5.578, 11.636], [0.688, 1.568, 10.79], [3.613, 6.975, 6.072], [5.144, 1.649, 13.707], [5.654, 5.938, 10.77], [6.135, 9.835, 6.002], [8.95, 6.1, 9.805], [0.512, 7.299, 8.838], [9.034, 7.452, 12.071], [0.296, 9.447, 7.6], [5.799, 5.492, 6.377], [6.415, 5.488, 12.152], [1.54, 9.72, 9.913], [1.342, 0.19, 22.459], [5.176, 8.944, 21.98], [5.971, 5.322, 17.952], [10.473, 0.194, 23.932], [4.359, 7.429, 18.886], [9.178, 1.94, 23.56], [1.341, 7.19, 22.458], [9.178, 8.938, 23.562], [6.212, 3.737, 20.145], [0.872, 1.539, 18.181], [5.614, 0.099, 16.314], [9.144, 10.302, 19.754], [5.222, 7.193, 23.938], [5.261, 5.812, 19.751], [8.033, 0.19, 23.988], [2.408, 6.888, 18.623], [2.453, 1.94, 22.176], [9.925, 5.565, 19.914], [4.42, 10.493, 19.077], [0.003, 4.938, 15.866], [10.474, 7.193, 23.933], [8.033, 3.69, 23.987], [3.926, 8.938, 23.563], [6.59, 7.19, 22.464], [3.308, 5.054, 19.437], [10.426, 5.446, 21.975], [9.69, 6.548, 16.894], [7.701, 1.94, 22.176], [5.42, 7.814, 16.063], [6.796, 9.026, 17.991], [5.331, 1.689, 19.757], [1.341, 3.69, 22.459], [4.695, 9.158, 17.405], [8.033, 7.189, 23.989], [5.222, 0.192, 23.937], [7.702, 5.441, 22.175], [0.638, 0.969, 14.98], [2.466, 0.381, 18.72], [7.704, 8.939, 22.176], [5.222, 3.692, 23.939], [3.925, 5.439, 23.565], [3.345, 2.325, 19.406], [1.164, 3.666, 20.17], [3.926, 1.939, 23.565], [7.515, 8.975, 19.772], [0.588, 5.871, 18.318], [10.427, 8.944, 21.976], [5.175, 5.445, 21.981], [1.976, 8.879, 18.837], [10.473, 3.691, 23.931], [2.781, 3.691, 23.987], [6.538, 7.2, 20.384], [7.296, 3.786, 16.299], [9.987, 1.785, 19.696], [2.673, 6.9, 16.713], [6.591, 0.189, 22.465], [6.622, 0.257, 20.387], [6.02, 2.229, 17.973], [7.886, 6.911, 15.979], [2.781, 0.19, 23.987], [6.149, 2.03, 15.905], [10.426, 1.945, 21.974], [2.455, 8.94, 22.172], [1.117, 0.237, 20.342], [9.178, 5.44, 23.561], [6.59, 3.69, 22.464], [5.175, 1.945, 21.981], [7.604, 3.672, 18.428], [2.01, 3.599, 14.866], [2.78, 7.19, 23.986], [0.132, 8.868, 19.753], [2.453, 5.44, 22.174], [3.906, 3.323, 13.633], [9.283, 0.887, 13.729], [6.029, 0.825, 11.759], [2.971, 10.213, 16.906], [7.284, 9.262, 15.757], [0.841, 9.329, 15.729], [5.666, 4.306, 12.924], [4.706, 3.49, 15.454], [6.178, 5.79, 15.959], [1.117, 7.072, 20.396], [9.374, 9.573, 14.774], [9.063, 3.679, 20.074], [6.438, 9.45, 13.791], [7.778, 1.063, 15.169], [0.686, 2.95, 16.289], [9.214, 10.075, 12.027], [8.603, 5.449, 18.285], [8.788, 2.116, 18.14], [2.58, 5.563, 13.126], [9.078, 7.525, 19.984], [1.797, 5.929, 15.095], [2.134, 3.782, 17.547], [0.224, 7.352, 15.26]]}, "structure_after_r2SCAN": {"cell_angstrom": [10.5, 10.5, 29.0], "elements": "O O Si Si O O O O O Si O O O Si Si Si O O Si O Si O O Si O Si O Si O O O O O O O Si Si O Si O Si Si Si O O O Si Si O Si O O O O Si O O Si O O O O O O Si O O O O O Si O Hf O O O O Hf Hf Hf O O O O O Hf O Hf O Hf O O O O Hf Hf O O Hf O O O Hf Hf Hf O O O O Hf O O Hf O O Hf Hf O O O O O O O O Hf O Hf O O O O Hf O O O Hf Hf O Hf O O Hf O Po Po Po O Lu Po O O Po O O O O O Po O O O O O Lu O O", "tags": "01011100010100111110101100111011011000000010000101000001101110110101001122121222111121212111222212121112122211222112112212211112111212212221121211111111111111111111111", "positions_angstrom": [[4.548, 9.423, 6.052], [9.844, 3.516, 9.138], [1.286, 8.733, 8.661], [0.624, 2.603, 9.473], [4.231, 8.741, 12.221], [2.529, 8.879, 14.283], [8.358, 1.677, 8.223], [8.595, 7.397, 7.516], [8.01, 4.345, 7.328], [4.293, 5.577, 9.899], [7.079, 8.586, 5.563], [3.247, 1.417, 10.482], [4.397, 6.359, 8.439], [4.321, 5.8, 6.943], [5.793, 8.439, 12.531], [2.688, 8.955, 12.704], [8.902, 8.777, 9.661], [10.13, 8.568, 17.45], [9.232, 6.157, 11.463], [0.946, 1.65, 8.205], [9.361, 7.404, 8.916], [2.76, 8.645, 7.974], [6.245, 1.325, 9.637], [2.382, 3.922, 18.846], [8.089, 6.135, 5.336], [7.242, 4.876, 5.983], [7.687, 2.387, 12.534], [3.41, 2.722, 9.496], [2.122, 10.437, 12.277], [6.336, 0.711, 5.081], [1.758, 7.867, 11.934], [2.867, 5.944, 10.583], [6.229, 2.314, 7.12], [7.95, 5.346, 12.082], [6.076, 6.94, 13.121], [0.662, 1.818, 6.594], [0.393, 9.435, 5.987], [3.767, 2.085, 8.054], [6.037, 2.273, 5.522], [2.039, 2.406, 6.018], [8.977, 3.139, 7.792], [6.831, 1.205, 8.121], [1.89, 0.526, 10.801], [0.237, 0.528, 5.688], [6.647, 10.227, 7.5], [4.456, 2.57, 5.382], [3.451, 2.866, 6.637], [8.275, 8.848, 11.159], [1.895, 8.942, 5.545], [1.856, 6.25, 11.84], [9.952, 2.892, 6.509], [6.951, 3.549, 5.011], [3.434, 4.455, 6.919], [9.718, 8.455, 5.393], [8.378, 7.651, 5.928], [4.426, 3.927, 9.854], [1.968, 3.494, 9.589], [3.227, 8.516, 6.4], [6.65, 8.54, 11.128], [0.289, 5.686, 11.714], [0.633, 1.593, 10.768], [3.613, 6.975, 6.072], [5.069, 1.675, 13.394], [5.602, 5.966, 10.771], [6.135, 9.835, 6.002], [8.936, 6.164, 9.857], [0.512, 7.299, 8.838], [9.073, 7.69, 12.007], [0.296, 9.447, 7.6], [5.799, 5.492, 6.377], [6.327, 5.592, 12.182], [1.525, 9.746, 9.893], [1.227, 0.498, 22.224], [5.062, 9.252, 21.745], [5.849, 5.518, 17.717], [10.359, 0.502, 23.697], [4.23, 7.658, 18.628], [9.064, 2.248, 23.324], [1.227, 7.498, 22.223], [9.064, 9.246, 23.327], [6.136, 4.017, 19.894], [0.934, 1.736, 17.919], [5.572, 0.29, 16.044], [9.07, 10.67, 19.415], [5.107, 7.501, 23.703], [5.168, 6.074, 19.517], [7.919, 0.498, 23.752], [2.249, 7.154, 18.489], [2.339, 2.248, 21.94], [9.726, 5.974, 19.721], [4.432, 10.772, 18.782], [-0.184, 5.002, 15.7], [10.36, 7.501, 23.697], [7.919, 3.998, 23.751], [3.812, 9.247, 23.328], [6.476, 7.498, 22.229], [3.181, 5.319, 19.244], [10.312, 5.754, 21.74], [9.621, 6.671, 16.608], [7.587, 2.248, 21.941], [5.368, 7.988, 15.844], [6.752, 9.232, 17.745], [5.305, 2.003, 19.524], [1.227, 3.998, 22.223], [4.648, 9.32, 17.156], [7.918, 7.497, 23.754], [5.108, 0.5, 23.702], [7.588, 5.749, 21.94], [0.513, 1.041, 14.993], [2.478, 0.598, 18.535], [7.59, 9.247, 21.941], [5.108, 4.0, 23.703], [3.811, 5.748, 23.329], [3.359, 2.61, 19.064], [1.123, 3.747, 19.89], [3.812, 2.247, 23.33], [7.397, 9.289, 19.555], [0.449, 6.032, 18.146], [10.313, 9.252, 21.74], [5.061, 5.753, 21.746], [1.937, 9.158, 18.788], [10.359, 3.999, 23.695], [2.667, 3.999, 23.751], [6.413, 7.499, 20.128], [7.259, 4.059, 16.055], [10.048, 2.17, 19.49], [2.401, 7.324, 16.561], [6.476, 0.497, 22.23], [6.547, 0.566, 20.162], [6.232, 2.378, 17.782], [7.83, 7.087, 15.676], [2.667, 0.498, 23.752], [6.224, 2.185, 15.734], [10.312, 2.253, 21.738], [2.34, 9.248, 21.937], [1.046, 0.596, 20.113], [9.063, 5.748, 23.325], [6.476, 3.998, 22.229], [5.061, 2.253, 21.745], [7.6, 4.001, 18.202], [1.944, 3.521, 14.689], [2.666, 7.498, 23.75], [0.014, 9.232, 19.531], [2.339, 5.748, 21.939], [3.814, 3.338, 13.503], [9.331, 0.907, 13.645], [6.46, 1.031, 11.838], [2.865, 10.318, 16.723], [7.26, 9.387, 15.505], [0.972, 9.282, 15.63], [5.58, 4.432, 12.988], [4.63, 3.433, 15.328], [6.111, 5.96, 15.718], [0.934, 7.358, 20.158], [9.362, 9.559, 14.507], [8.964, 4.007, 19.87], [6.428, 9.553, 13.505], [7.887, 1.168, 15.076], [0.505, 2.952, 16.14], [8.35, 10.375, 11.768], [8.409, 5.859, 18.109], [9.093, 2.711, 17.767], [2.555, 5.67, 13.173], [8.949, 7.916, 19.799], [1.761, 5.776, 15.175], [2.022, 4.091, 17.27], [0.293, 7.38, 15.036]]}, "run_times": ["melt and quench of 2 cells with the learned potential PET-MAD, 64 runs (167 atoms): 2,198 to 5,566 s each on 4 vCPUs (AMD EPYC, Intel Xeon).", "r²SCAN relaxation, 126 runs (167 atoms): 464 to 2,508 s each on 16 vCPUs (AMD EPYC, Intel Xeon).", "HSE06 single point, 4 runs (167 atoms): 649 to 1,400 s each on 16 vCPUs (AMD EPYC, Intel Xeon)."]}